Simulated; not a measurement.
{"formula": "NbPd12Zn3", "space_group": "P4/mmm", "property": "Bader charges", "method": {"name": "r²SCAN, with Bader's analysis of the density", "program": "our DFT code", "known_error": "In our tests on over 100 crystals, our DFT code's and VASP's mean charges of an element differed by 0.01 e in the median, and by about 0.3 e at most, in perchlorates, where our DFT code's match a calculation with all the electrons."}, "notes": ["Sites are numbered by element in the order of the structure's list, and are given only where an element's atoms differ by 0.05 e or more.", "A Bader charge is not an oxidation state: in a salt it's usually smaller, and in an alloy it also counts how the atoms share the space.", "Our own script averages the atoms' charges, and gives any maximum of the density on a bond between two like atoms of a non-metal or metalloid to those atoms.", "Electrons between the atoms, as in an electride, count as an atom's unless the density has a maximum there."], "structure": {"cell": {"a": 3.896, "c": 15.531}, "sites": [["Nb", "1a", 0, 0, 0], ["Pd", "1c", 0.5, 0.5, 0], ["Pd", "1d", 0.5, 0.5, 0.5], ["Pd", "2h", 0.5, 0.5, 0.2502], ["Pd", "4i", 0, 0.5, 0.1246], ["Pd", "4i", 0, 0.5, 0.3762], ["Zn", "1b", 0, 0, 0.5], ["Zn", "2g", 0, 0, 0.2554]], "relaxed_in": "r²SCAN", "starting_structure": "a calculated one from the Alexandria database"}, "values": {"mean_charges_e": {"Nb": 1.56, "Pd": -0.27, "Zn": 0.56}, "charges_of_unlike_sites_e": {"Pd1": -0.45, "Pd2": -0.18, "Pd3": -0.21, "Pd4": -0.34, "Pd5": -0.2}, "mean_basin_volumes_Å3": {"Nb": 12.4, "Pd": 15.8, "Zn": 11.4}}, "ground_state": {"method": "r²SCAN", "program": "our DFT code", "energy_above_hull_meV_per_atom": 49, "magnetic_order": "none"}, "run_times": {"this_property": ["Our DFT code, r²SCAN single point with Bader charges (16 atoms, 864 k-points): 24 s on 16 vCPUs (Intel Xeon)."]}}